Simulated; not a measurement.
{"formula": "Ti5WIn2", "space_group": "I4/mmm", "property": "a calculation that gave no result", "of": {"calculation": "magnetocrystalline anisotropy", "settings": {"functional": "r2SCAN", "self-consistent": false}}, "method": {"name": "magnetocrystalline anisotropy, for the crystal as relaxed in r²SCAN", "program": "dft"}, "notes": ["The remaining notes are on the crystal's structure and ground state.", "r²SCAN can give a metal moments that are too large, or that the real one lacks, and can choose the wrong order."], "structure": {"cell": {"a": 4.693, "c": 12.91}, "sites": [["Ti", "2a", 0, 0, 0], ["Ti", "8g", 0, 0.5, 0.1132], ["W", "2b", 0, 0, 0.5], ["In", "4e", 0, 0, 0.2504]], "relaxed_in": "r²SCAN", "starting_structure": "a calculated one from the Alexandria database"}, "ground_state": {"method": "r²SCAN", "program": "dft", "energy_above_hull_meV_per_atom": 14, "magnetic_order": "antiferromagnetic"}, "notes_on_the_results": {"notes": ["The anisotropy is not settled, since the spins' response to spin–orbit coupling could not be solved."]}, "run_times": {"this_calculation": ["r²SCAN single point with force-theorem magnetic anisotropy, stopped by an error (16 atoms, 162 k-points, spin-polarised): 65 s on 16 vCPUs (AMD EPYC)."]}}